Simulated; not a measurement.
{"formula": "AgZn2GaO4", "space_group": "I-42m", "property": "Bader charges", "method": {"name": "r²SCAN, with Bader's analysis of the density", "program": "our DFT code", "known_error": "In our tests on over 100 crystals, our DFT code's and VASP's mean charges of an element differed by 0.01 e in the median, and by about 0.3 e at most, in perchlorates, where our DFT code's match a calculation with all the electrons."}, "notes": ["A Bader charge is not an oxidation state: in a salt it's usually smaller, and in an alloy it also counts how the atoms share the space.", "Our own script averages the atoms' charges, and gives any maximum of the density on a bond between two like atoms of a non-metal or metalloid to those atoms.", "The remaining notes are on the crystal's structure and ground state.", "r²SCAN puts Cu's and Ag's filled d levels too high, so such a compound's gap is typically 0.8 to 1.5 eV too narrow, and can close."], "structure": {"cell": {"a": 4.84, "c": 8.588}, "sites": [["Ag", "2a", 0, 0, 0], ["Zn", "4d", 0, 0.5, 0.25], ["Ga", "2b", 0, 0, 0.5], ["O", "8i", 0.2091, 0.2091, 0.3637]], "relaxed_in": "r²SCAN", "starting_structure": "a calculated one from the Alexandria database"}, "values": {"mean_charges_e": {"Ag": 0.57, "Zn": 1.3, "Ga": 1.9, "O": -1.27}, "mean_basin_volumes_Å3": {"Ag": 18.8, "Zn": 10.6, "Ga": 8.7, "O": 13.0}}, "ground_state": {"method": "r²SCAN", "program": "our DFT code", "energy_above_hull_meV_per_atom": 79, "magnetic_order": "none"}, "run_times": {"this_property": ["Our DFT code, r²SCAN single point with Bader charges (8 atoms, 432 k-points): 9 s on 4 vCPUs (AMD EPYC)."]}}